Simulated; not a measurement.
{"formula": "Zn2SnSiN4", "space_group": "Pmn2_1", "property": "piezoelectric response", "method": {"name": "r²SCAN, from the Berry phases and stresses of strained cells, the Born charges and the vibrations at Γ, at 0 K", "program": "dft", "known_error": "In our tests of r²SCAN on three crystals like wurtzite, d₃₃ was 2 to 20% from the measured one, and a soft crystal's coefficients, or those whose electrons' and atoms' parts largely cancel, can be much further off."}, "notes": ["The coefficients are the independent ones of one domain, in Voigt's notation, with x along a and y in the plane of a and b. e is for a held strain, and d for a free crystal. Both change sign in the inverted crystal.", "The values leave out spin–orbit coupling.", "The remaining notes are on the crystal's structure and ground state.", "The gap in r²SCAN is typically 20 to 30% too narrow, by our tests."], "structure": {"cell": {"a": 6.348, "b": 5.623, "c": 5.256}, "sites": [["Zn", "4b", 0.2486, 0.1654, 0], ["Sn", "2a", 0, 0.347, 0.5001], ["Si", "2a", 0, 0.6733, 0.0013], ["N", "2a", 0, 0.3771, 0.8934], ["N", "2a", 0, 0.6765, 0.3331], ["N", "4b", 0.2246, 0.8224, 0.8881]], "relaxed_in": "r²SCAN", "starting_structure": "a calculated one from the Alexandria database"}, "values": {"largest_longitudinal_e_C_per_m2": 0.88, "largest_longitudinal_d_pC_per_N": 3.5, "largest_shear_d_pC_per_N": 5.4, "size_of_hydrostatic_d_pC_per_N": 0.4, "largest_longitudinal_g_mV_m_per_N": 33.5, "largest_thickness_coupling_k2_percent": 2.1, "largest_shear_thickness_coupling_k2_percent": 3.3, "largest_clamped_film_e31f_C_per_m2": 0.77, "largest_harvesting_figure_GPa": 5.9, "e_C_per_m2": {"e15": -0.36, "e24": -0.39, "e31": -0.54, "e32": -0.51, "e33": 0.88}, "d_pC_per_N": {"d15": -4.5, "d24": -5.2, "d31": -1.8, "d32": -2.0, "d33": 3.5}, "elastic_constants_GPa": {"C11": 333, "C12": 127, "C13": 94.5, "C22": 305, "C23": 98.9, "C33": 361, "C44": 76.2, "C55": 79.8, "C66": 88.7}}, "ground_state": {"method": "r²SCAN", "program": "dft", "energy_above_hull_meV_per_atom": 21, "magnetic_order": "none"}, "notes_on_the_results": {"notes": ["The longitudinal e is largest in size along c, at +0.88 C/m². Of that, −0.79 comes from the electrons with the atoms held, and +1.67 from the atoms' shifts.", "A plate's most nearly longitudinal thickness vibration has a coupling k² of up to 2.1%, with the plate's normal along c. Along it, the static permittivity with the cell held is 11.1, and the stiffness against stretching is 361 GPa. A shear thickness vibration's k² is up to 3.3%, with the normal along (x, y, z) = (0.00, 0.55, 0.84). Its motion is along (x, y, z) = (0.00, 0.91, −0.42), with an e of 0.58 C/m² in size and a stiffness at zero field of 107 GPa. The static permittivity along that normal is 10.7.", "In a film that its substrate holds in the plane, the transverse coefficient e₃₁,f, which is the charge on its faces for a stretch in the plane, is up to 0.77 C/m² in size, with the film's normal along c. With that normal, e₃₁,f is −0.77 C/m² for a stretch along (x, y, z) = (1.00, 0.00, 0.00), against −0.75 for one across that. Of the −0.77, +0.58 comes from the electrons with the atoms held, and −1.35 from the atoms' shifts. The harvesting figure e₃₁,f²/ε is up to 5.9 GPa, with the normal along c, where the film's relative permittivity is 11.3.", "In size, the largest longitudinal d is 3.5 pC/N, along c. The largest voltage coefficient g of a plate with electrodes on its faces, which is d over the free crystal's permittivity, both along its normal, is 33.5 mV m/N, along c. The largest shear coefficient of any cut is 5.4 pC/N in size, with the field along (x, y, z) = (0.00, 0.50, 0.86), and the shear in a plane that contains the field. The hydrostatic coefficient, which is the polarisation that an equal pressure on all sides gives, is 0.4 pC/N in size. For a field along the polar axis, in whichever sense gives the larger result, the least of the three principal strain coefficients is −2.0 pC/N."]}, "run_times": {"this_property": ["r²SCAN DFPT Γ-point phonons, permittivity and Born charges with their ground state (16 atoms, 96 k-points, further k-points of its own for the field's response): 69 s on 16 vCPUs (AMD EPYC).", "r²SCAN single point with Berry-phase polarisation (16 atoms, 252 k-points): 32 s on 4 vCPUs (AMD EPYC).", "r²SCAN single point with Berry-phase polarisation, 6 runs (16 atoms, 252 k-points): 12 to 15 s each on 16 vCPUs (AMD EPYC), summing to 80 s.", "Together these used 42 vCPU-minutes."]}}